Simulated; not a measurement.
{"formula": "Ag7TaS6", "space_group": "Cm", "property": "relaxed structure and formation energy", "method": {"name": "r²SCAN", "program": "dft", "known_error": "On compounds other than oxides and halides in our tests, it missed measured formation enthalpies by 0.06 eV per atom and volumes by 1.6% on average. Its competing phases and elements may have used any of our builds. Put on one zero, their energies agreed within 0.13 meV per atom in nine of ten, but about one magnetic run in fifty ended in another state."}, "notes": ["The values with spin–orbit coupling rest on a further run, with no atom moved. All the others leave it out.", "The hull is built from a list of measured and predicted phases of these elements, in the same method. Most of those were relaxed by a learned potential and then loosely by DFT, which in a few left the potential's cell as it was.", "In our tests the cohesive energies of 22 transition metals missed by 0.4 eV per atom on average, and a compound carries its elements' errors in proportion.", "A label such as Ag1 counts that element's sites, in the structure's order.", "The formation energy is relative to fcc Ag, bcc Ta and orthorhombic S₈.", "r²SCAN puts Cu's and Ag's filled d levels too high, so such a compound's gap is typically 0.6 to 1.1 eV too narrow, and can close."], "values": {"formation_energy_eV_per_atom": -0.366, "energy_above_hull_meV_per_atom": 16, "cohesive_energy_eV_per_atom": 3.64, "band_gap_eV": 1.05, "gap_is_direct": false, "least_direct_gap_eV": 1.48, "density_g_per_cm3": 6.28, "volume_Å3_per_atom": 21.33, "magnetic_order": "none", "formation_energy_with_spin_orbit_eV_per_atom": -0.363, "band_gap_with_spin_orbit_eV": 1.04, "least_direct_gap_with_spin_orbit_eV": 1.46, "dimensions_of_bonding": 3, "is_polar": true, "nearest_neighbours_Å": {"Ta–S": 2.28, "Ag–S": 2.47}, "neighbours": {"Ag1": "4 S (1 at 2.52, 2 at 2.56 and 1 at 2.95 Å) and 4 Ag (2 at 2.99 and 2 at 3.02 Å) [AgS₄ tetrahedron, uneven bonds, angles 96 to 125°]", "Ag2": "3 S (1 at 2.51, 1 at 2.55 and 1 at 2.69 Å), 4 Ag at 2.87 to 3.15 Å and 1 Ta at 3.05 Å", "Ag3": "5 S (2 at 2.47 to 2.48 and 3 at 2.92 to 3.36 Å, the nearest two 158° apart) and 2 Ag at 2.87 and 2.91 Å", "Ag4": "4 S (2 at 2.57, 1 at 2.59 and 1 at 3.13 Å) and 4 Ag at 2.91 to 3.15 Å", "Ta": "4 S (1 at 2.28, 1 at 2.30 and 2 at 2.31 Å) and 2 Ag at 3.05 Å [TaS₄ tetrahedron, angles 102 to 113°]", "S1 and S2": "1 Ta at 2.28 to 2.30 Å and 4 Ag (2 at 2.55 to 2.57 and 2 at 3.18 to 3.36 Å)", "S3": "5 Ag (2 at 2.48, 1 at 2.52 and 2 at 2.57 Å)", "S4": "7 Ag (4 at 2.47 to 2.51 and 3 at 2.95 to 3.13 Å)", "S5": "1 Ta at 2.31 Å and 4 Ag at 2.56 to 2.92 Å"}, "lowest_mixture_of_other_formulas": [{"formula": "Ag3TaS4", "space_group": "P-43m", "share_of_atoms": 0.571, "formation_energy_eV_per_atom": -0.575, "structure_is_by_analogy": true}, {"formula": "Ag2S", "space_group": "Cmcm", "share_of_atoms": 0.429, "formation_energy_eV_per_atom": -0.125, "structure_is_from": "the Materials Project"}], "energy_above_that_mixture_meV_per_atom": 16}, "measured": ["Measured on TaAg7S6 (Pc): volume 20.77 Å³/atom (diffraction)."], "structure": {"cell": {"a": 13.095, "b": 7.384, "c": 7.445, "beta": 123.95}, "sites": [["Ag", "2a", 0, 0, 0], ["Ag", "4b", 0.0056, 0.2128, 0.3476], ["Ag", "4b", 0.15, 0.229, 0.8119], ["Ag", "4b", 0.2907, 0.2917, 0.6239], ["Ta", "2a", 0.52, 0, 0.0675], ["S", "2a", 0.382, 0, 0.1656], ["S", "2a", 0.4154, 0, 0.699], ["S", "2a", 0.7799, 0, 0.8889], ["S", "2a", 0.9891, 0, 0.5936], ["S", "4b", 0.1535, 0.2569, 0.2059]], "relaxed_in": "r²SCAN", "before_relaxation": {"source": "a calculated one from the Alexandria database", "space_group": "P1", "cell": {"a": 7.366, "b": 7.449, "c": 7.62, "alpha": 118.6, "beta": 112.87, "gamma": 93.25}, "sites": [["Ag", "1a", 0, 0, 0], ["Ag", "1a", 0.0059, 0.302, 0.4238], ["Ag", "1a", 0.0258, 0.7384, 0.3906], ["Ag", "1a", 0.1974, 0.5399, 0.0646], ["Ag", "1a", 0.3863, 0.1835, 0.4555], ["Ag", "1a", 0.4684, 0.8671, 0.5767], ["Ag", "1a", 0.5548, 0.3008, 0.9398], ["Ta", "1a", 0.4772, 0.8452, 0.0562], ["S", "1a", 0.1215, 0.6959, 0.8162], ["S", "1a", 0.1896, 0.128, 0.6303], ["S", "1a", 0.5906, 0.2153, 0.2794], ["S", "1a", 0.6013, 0.7116, 0.2861], ["S", "1a", 0.6256, 0.7268, 0.8257], ["S", "1a", 0.9347, 0.3542, 0.0975]]}}, "notes_on_the_results": {"notes": ["DFT reaches this structure both by itself and after a learned potential has taken the relaxation's first steps. No distortion of lower symmetry was looked for, except any that an order of spins or orbitals brings, so the crystal may be unstable against one.", "The crystal's relaxation began in space group P1 with 14 atoms in the primitive cell, and ended within 0.03 Å of the higher symmetry of space group Cm.", "Through its 3 to 5 S, each Ag shares edges with 0 to 4 Ag and 0 to 1 Ta, and corners with 8 to 12 Ag (Ag–S–Ag 69 to 159°) and 0 to 2 Ta. Through its 4 S, Ta shares edges with 4 Ag, and corners with 8 Ag.", "Another structure of this formula, one from the Materials Project in space group Pc, lies 8 meV per atom below the crystal. That structure has a formation energy of −0.374 eV per atom and 21.3 Å³ per atom, and is listed with 28 atoms in its primitive cell. On its own mesh of k-points, that structure's gap is 1.1 eV in r²SCAN. The Materials Project or the COD lists a sample in that space group.", "No moments survive from a start with parallel spins.", "The band gap is indirect, from the zone-boundary point k = (0, 0, 0.5) to Γ. The least direct gap lies at Γ. Here k is in the reciprocal axes of the conventional cell."]}, "run_times": {"relaxation_and_ground_state": ["The learned potential PET-MAD, first guess at the structure, which DFT may not use (14 atoms): 18 s on 4 vCPUs (AMD EPYC).", "r²SCAN single point, 3 runs (14 atoms, 3×3×3 k-mesh): from 23 s to 54 s (spin-polarised) on 4 vCPUs (Intel Xeon), summing to 2.0 min.", "r²SCAN relaxation, 6 runs (14 atoms): from 13 s (3×3×3 k-mesh, 2 steps) to 43 s (3×3×3 k-mesh, 13 steps) on 16 vCPUs, summing to 2.7 min.", "r²SCAN single point with band energies (14 atoms, 3×3×3 k-mesh, bands at 113 k-points): 29 s on 16 vCPUs (Intel Xeon).", "r²SCAN single point with band energies (14 atoms, 3×3×3 k-mesh, bands at 31 k-points): 55 s on 4 vCPUs (Intel Xeon).", "r²SCAN+SOC single point with band energies (14 atoms, 3×3×3 k-mesh, bands at 14 k-points): 16 s on 16 vCPUs (AMD EPYC).", "Together these used 68 vCPU-minutes."]}}